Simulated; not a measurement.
{"material": "amorphous SiO₂/largely crystalline HfO₂ with an oxide layer of Tm, at 10.9×10¹⁴ cations/cm²", "family": "thinner and thicker dipole layers between amorphous silica and largely crystalline hafnia", "design": {"dopant": "Tm", "codopant": null, "share": 50, "cations": 12}, "added_cations_1e14_per_cm2": {"Tm": 10.88}, "method": "Learned potentials made this structure. NEP89 quenched the two films, and PET-MAD relaxed them, and then, with every mass set to 25 u, melted the middle of the stack at 5000 K, held it at 3200 K for 4.5 ps, cooled it to 1400 K in 9 ps and then to 100 K, and relaxed it. r²SCAN in our DFT code at 500 eV (PAW, Γ point, dipole correction) then relaxed it for up to 12 steps, towards 0.12 eV/Å. Atoms tagged 0 stayed where the potentials put them, and those tagged 2 moved as one body. The undoped stacks' and crystalline oxides' values were calculated beforehand in our DFT code, with the same PAW files. A threshold shift is the vacuum step of a blank, which is the same stack with a layer of HfO₂, less this stack's. The learned potential is poor for open 4f shells, so it melted Lu in place of Tm, and only the DFT relaxation tells the two apart. There Tm is trivalent, with its 4f electrons held in the core, so their levels are left out of the gap. The blank's layer has as many cations as this one. What HSE06 adds to the blank is taken from a blank with eight. No cell was tested for whether bonds still join the silica to the hafnia.", "check_against_measurements": "At this dose the method failed its check. With La, Al and Y, mean shifts from the blank were 0.37 V off, where predicting no shift gives 0.29, though the three came out in the measured order. From the stack with no layer, which wasn't the check's zero, they were 0.20 V off. The measured values were interpolated or scaled from other doses, and the other elements and quantities are unchecked at this one. No measured shift was compared for Tm.", "limits": "There is no silicon channel, gate metal or fixed charge, and the layer was put at the interface by hand. The potentials have no explicit long-range electrostatics. PET-MAD's energies favour large dipoles more than r²SCAN's do, so it probably exaggerates differences between layers. The slab's free faces can set its gap. The melt's height is fixed by an assumed volume for each oxide, which the added thickness mostly repeats.", "note": "This is one small glass. Its step scatters from glass to glass by 0.6 to 1.2 V, depending on the layer, so only the mean of many is a prediction. A state's shares are as our DFT code divides it among the atoms, and another division would give other shares.", "caution": "Some of these results are doubtful; see the notes after them.", "zero_of_the_shifts": "The blank only adds HfO₂ to HfO₂, which should shift nothing, yet its vacuum step lies 0.41 ± 0.05 V from that of the stack with no layer, for an unknown cause. So the zero of these shifts is unsure by about that much, and those from the blank were mostly more negative than the measured ones. This layer's mean shift is negative from the blank and positive from the stack with no layer, so the calculation doesn't show which way it moves a threshold.", "threshold_shift_of_all_cells_V": {"mean": -0.392, "standard_error": 0.08, "cells": 128, "mean_from_the_stack_with_no_layer": 0.018}, "r2SCAN": {"vacuum_step_hafnia_less_silica_eV": 0.169, "slab_gap_eV": 2.911, "highest_filled_state_shares": {"Si": 0.0, "O": 0.94, "Hf": 0.01, "Tm": 0.04}, "lowest_empty_state_shares": {"Si": 0.45, "O": 0.55, "Hf": 0.0, "Tm": 0.0}, "threshold_shift_V": -1.856, "largest_force_left_eV_per_angstrom": 0.764, "dopants": {"Tm": {"effective_coordination_number": 5.4, "oxygen_bond_angstrom": 2.217, "share_of_its_oxygens_on_Si": 0.42, "share_of_its_oxygens_on_Hf": 0.53}}, "Si_O_Si_bridges": 40, "oxygens_on_one_Si": 15, "O_O_bonds": 0}, "structure_from_the_learned_potentials": {"cell_angstrom": [10.5, 10.5, 30.0], "elements": "Si O Si O O O O O O Si O O O O Si Si O Si O Si O O O O Si O Si Si O O Si O O Si Si Si O O O Si O Si O O O Si Si Si Si O O O O O O O O O O O Si Si O O Si O O Si O O O O Hf O O O O O O O O O O O Hf Hf Hf O Hf O O O O O Hf Hf O O Hf O Hf O O O Hf O O O O Hf Hf O O Hf O O O O Hf Hf O O Hf Hf O O Hf O O Hf O O O Hf Hf O O O Hf O Hf O Hf O O O Tm Tm O O O Tm Tm Tm Tm O Tm Tm O O O O O O Tm O O Tm O O O Tm O Tm", "tags": "111010101100101011100001100001100000100110101101111001101110001000011100111121222112111212221112212122221211222122212111211211122111122112212222111111111111111111111111111111", "positions_angstrom": [[6.679, 9.099, 10.71], [1.838, 2.534, 10.452], [8.606, 2.105, 15.314], [9.895, 1.526, 6.038], [4.184, 4.816, 11.905], [2.95, 8.216, 5.315], [7.278, 4.407, 17.664], [3.954, 6.67, 8.74], [0.426, 9.65, 14.338], [1.957, 2.659, 12.098], [7.539, 0.433, 5.269], [5.524, 9.154, 5.24], [3.399, 8.818, 10.104], [8.316, 4.594, 7.681], [1.917, 9.06, 14.06], [4.426, 3.384, 8.563], [1.882, 7.167, 11.502], [7.229, 4.265, 8.734], [5.804, 9.938, 11.723], [0.412, 2.685, 6.58], [1.203, 8.597, 7.227], [1.874, 0.763, 8.205], [1.94, 2.366, 6.164], [7.607, 5.556, 12.439], [8.576, 6.917, 12.208], [10.326, 4.081, 6.016], [7.068, 9.426, 5.711], [8.041, 10.284, 8.31], [0.317, 2.795, 8.209], [7.682, 7.958, 11.328], [0.674, 6.86, 10.439], [9.375, 7.399, 7.261], [2.1, 6.208, 6.81], [9.219, 7.242, 5.643], [4.06, 9.236, 5.97], [2.875, 1.327, 7.015], [9.916, 6.42, 11.398], [3.12, 4.274, 8.235], [8.546, 5.795, 5.318], [7.61, 4.0, 11.889], [5.806, 9.225, 14.485], [1.636, 7.568, 6.037], [6.226, 3.206, 12.216], [5.764, 4.244, 8.21], [7.57, 4.296, 10.221], [4.694, 3.366, 11.637], [8.265, 1.59, 6.146], [4.389, 8.21, 8.961], [3.139, 8.237, 11.594], [4.734, 2.931, 10.067], [7.645, 10.138, 9.856], [0.289, 7.352, 5.11], [3.415, 0.221, 5.971], [4.295, 7.555, 12.47], [5.863, 8.246, 9.58], [9.588, 9.929, 7.974], [10.32, 0.964, 10.196], [3.639, 2.264, 12.377], [7.698, 9.466, 16.836], [7.849, 1.303, 7.725], [10.303, 8.498, 8.024], [2.657, 5.803, 8.284], [1.394, 5.885, 9.346], [7.112, 9.356, 7.343], [8.732, 4.411, 6.137], [4.313, 8.902, 7.521], [8.168, 8.371, 5.109], [0.93, 1.698, 9.313], [0.074, 8.09, 9.57], [0.969, 1.652, 12.882], [4.19, 2.051, 7.661], [7.878, 3.098, 5.644], [0.606, 9.544, 19.074], [2.386, 4.957, 15.28], [0.652, 5.627, 21.116], [0.037, 9.694, 17.114], [0.812, 4.218, 24.89], [6.483, 3.34, 20.13], [4.313, 4.219, 24.89], [0.813, 9.468, 24.89], [9.565, 1.809, 22.881], [4.314, 0.45, 21.308], [4.293, 2.241, 19.534], [7.813, 9.467, 24.89], [3.779, 8.979, 18.182], [7.671, 4.813, 19.619], [5.816, 7.263, 20.71], [4.314, 9.467, 24.89], [0.532, 4.455, 19.155], [6.064, 9.785, 23.07], [6.062, 1.812, 22.881], [9.564, 9.784, 23.07], [4.901, 5.628, 14.704], [1.933, 8.284, 18.014], [6.246, 0.114, 15.86], [2.562, 8.317, 24.461], [4.31, 7.027, 24.828], [4.709, 4.049, 16.956], [9.564, 3.068, 24.463], [10.252, 6.88, 16.171], [4.314, 5.652, 23.36], [7.815, 4.218, 24.891], [7.816, 7.026, 24.831], [4.315, 1.778, 24.837], [9.742, 7.086, 20.722], [2.563, 4.536, 23.072], [4.12, 8.197, 19.96], [2.081, 5.633, 18.785], [9.564, 4.532, 23.068], [6.064, 3.067, 24.464], [9.564, 8.316, 24.462], [7.893, 0.825, 21.254], [0.813, 7.026, 24.834], [4.315, 0.405, 23.365], [2.558, 7.063, 22.877], [4.378, 5.902, 21.294], [0.814, 1.777, 24.836], [2.414, 0.127, 18.899], [5.576, 5.875, 16.967], [7.902, 9.868, 18.814], [2.565, 1.815, 22.882], [1.211, 2.769, 20.024], [9.731, 1.713, 20.745], [2.563, 3.069, 24.465], [0.93, 8.206, 20.612], [9.586, 0.563, 19.133], [2.706, 1.434, 20.422], [6.065, 4.535, 23.072], [6.064, 7.06, 22.878], [5.964, 1.496, 20.754], [2.327, 2.304, 15.638], [0.294, 4.351, 17.14], [9.215, 3.485, 19.982], [7.815, 0.402, 23.363], [0.813, 5.654, 23.361], [2.913, 10.014, 14.91], [10.129, 1.76, 15.81], [7.814, 1.776, 24.832], [0.815, 0.404, 23.364], [7.777, 6.156, 21.18], [7.816, 5.651, 23.361], [9.567, 7.06, 22.879], [6.063, 8.317, 24.46], [2.565, 9.788, 23.073], [4.188, 7.298, 17.088], [4.872, 10.357, 17.202], [3.013, 5.85, 13.406], [5.926, 2.689, 18.011], [7.122, 6.598, 15.913], [6.64, 0.917, 18.948], [5.134, 1.475, 14.755], [0.768, 3.553, 15.055], [9.564, 1.19, 12.222], [4.492, 0.054, 13.327], [4.025, 3.378, 15.135], [8.578, 7.554, 13.675], [1.804, 6.461, 16.732], [8.88, 5.31, 16.506], [1.723, 4.061, 12.878], [2.047, 7.515, 14.429], [6.749, 8.887, 20.076], [0.833, 0.476, 21.174], [8.852, 3.728, 15.028], [8.324, 1.054, 14.085], [2.559, 6.759, 20.578], [2.52, 9.454, 12.512], [6.135, 6.218, 19.002], [9.388, 8.657, 15.588], [9.298, 8.479, 19.342], [7.367, 1.851, 16.382], [8.895, 3.13, 12.094], [6.192, 7.162, 13.993], [9.426, 5.848, 19.032], [1.288, 0.505, 16.016]]}, "structure_after_r2SCAN": {"cell_angstrom": [10.5, 10.5, 30.0], "elements": "Si O Si O O O O O O Si O O O O Si Si O Si O Si O O O O Si O Si Si O O Si O O Si Si Si O O O Si O Si O O O Si Si Si Si O O O O O O O O O O O Si Si O O Si O O Si O O O O Hf O O O O O O O O O O O Hf Hf Hf O Hf O O O O O Hf Hf O O Hf O Hf O O O Hf O O O O Hf Hf O O Hf O O O O Hf Hf O O Hf Hf O O Hf O O Hf O O O Hf Hf O O O Hf O Hf O Hf O O O Tm Tm O O O Tm Tm Tm Tm O Tm Tm O O O O O O Tm O O Tm O O O Tm O Tm", "tags": "111010101100101011100001100001100000100110101101111001101110001000011100111121222112111212221112212122221211222122212111211211122111122112212222111111111111111111111111111111", "positions_angstrom": [[6.689, 9.037, 10.672], [1.914, 2.595, 10.331], [8.894, 2.02, 15.307], [9.895, 1.526, 6.038], [4.205, 5.044, 11.495], [2.95, 8.216, 5.315], [7.352, 4.372, 17.192], [3.954, 6.67, 8.74], [0.269, 9.74, 13.596], [1.968, 2.91, 11.935], [7.539, 0.433, 5.269], [5.524, 9.154, 5.24], [3.43, 8.936, 9.964], [8.316, 4.594, 7.681], [1.815, 9.277, 13.786], [4.426, 3.384, 8.563], [1.929, 7.329, 11.388], [7.232, 4.259, 8.746], [5.812, 9.96, 11.601], [0.412, 2.685, 6.58], [1.203, 8.597, 7.227], [1.874, 0.763, 8.205], [1.94, 2.366, 6.164], [7.813, 5.419, 12.42], [8.653, 6.833, 12.136], [10.326, 4.081, 6.016], [7.068, 9.426, 5.711], [8.041, 10.284, 8.31], [0.317, 2.795, 8.209], [7.555, 7.798, 11.345], [0.717, 6.894, 10.394], [9.375, 7.399, 7.261], [2.1, 6.208, 6.81], [9.219, 7.242, 5.643], [4.06, 9.236, 5.97], [2.875, 1.327, 7.015], [9.971, 6.396, 11.297], [3.12, 4.274, 8.235], [8.546, 5.795, 5.318], [7.667, 3.856, 11.898], [5.962, 9.29, 14.295], [1.636, 7.568, 6.037], [6.152, 3.362, 12.256], [5.764, 4.244, 8.21], [7.606, 4.179, 10.222], [4.709, 3.567, 11.506], [8.265, 1.59, 6.146], [4.418, 8.195, 8.932], [3.172, 8.425, 11.466], [4.797, 2.873, 10.035], [7.72, 10.031, 9.85], [0.289, 7.352, 5.11], [3.415, 0.221, 5.971], [4.332, 7.745, 12.33], [5.898, 8.2, 9.518], [9.588, 9.929, 7.974], [10.463, 0.897, 10.241], [3.626, 2.596, 12.354], [7.919, 9.472, 16.687], [7.849, 1.303, 7.725], [10.303, 8.498, 8.024], [2.657, 5.803, 8.284], [1.394, 5.896, 9.316], [7.112, 9.356, 7.343], [8.732, 4.411, 6.137], [4.313, 8.902, 7.521], [8.168, 8.371, 5.109], [0.965, 1.696, 9.304], [0.082, 8.128, 9.562], [1.043, 1.964, 12.853], [4.19, 2.051, 7.661], [7.878, 3.098, 5.644], [0.785, 9.451, 18.785], [2.49, 5.06, 14.935], [0.732, 5.579, 20.598], [0.585, 9.58, 16.676], [0.931, 4.063, 24.39], [6.655, 3.192, 19.608], [4.433, 4.063, 24.39], [0.932, 9.312, 24.391], [9.684, 1.654, 22.381], [4.408, 0.332, 20.809], [4.374, 2.262, 19.172], [7.933, 9.311, 24.39], [3.964, 8.937, 17.809], [7.807, 4.704, 19.121], [5.982, 7.121, 20.302], [4.434, 9.312, 24.39], [0.667, 4.432, 18.732], [6.183, 9.629, 22.571], [6.181, 1.656, 22.381], [9.684, 9.629, 22.57], [5.008, 5.667, 14.347], [2.176, 8.068, 18.095], [6.546, 0.108, 15.672], [2.682, 8.161, 23.961], [4.429, 6.872, 24.328], [4.802, 4.064, 16.617], [9.684, 2.912, 23.963], [10.349, 6.953, 15.836], [4.433, 5.497, 22.86], [7.935, 4.062, 24.391], [7.935, 6.87, 24.331], [4.434, 1.622, 24.337], [9.777, 7.032, 20.239], [2.682, 4.381, 22.572], [4.461, 8.245, 19.567], [2.271, 5.502, 18.381], [9.684, 4.376, 22.568], [6.183, 2.912, 23.964], [9.684, 8.161, 23.962], [8.036, 0.69, 20.668], [0.933, 6.87, 24.335], [4.434, 0.25, 22.865], [2.677, 6.907, 22.377], [4.459, 5.822, 20.795], [0.934, 1.621, 24.336], [2.543, 0.19, 18.364], [5.67, 5.862, 16.601], [8.072, 9.844, 18.706], [2.685, 1.659, 22.382], [1.301, 2.681, 19.56], [9.902, 1.673, 20.255], [2.683, 2.914, 23.965], [0.944, 8.17, 20.391], [9.782, 0.503, 18.662], [2.829, 1.408, 20.03], [6.184, 4.379, 22.572], [6.184, 6.905, 22.379], [6.045, 1.424, 20.289], [2.577, 2.464, 15.32], [0.446, 4.446, 16.732], [9.353, 3.406, 19.495], [7.934, 0.247, 22.863], [0.932, 5.499, 22.861], [2.78, 10.197, 14.708], [10.44, 1.767, 15.777], [7.933, 1.62, 24.333], [0.934, 0.249, 22.864], [7.909, 5.928, 20.743], [7.935, 5.496, 22.861], [9.686, 6.904, 22.379], [6.183, 8.162, 23.96], [2.684, 9.633, 22.573], [4.289, 7.325, 16.687], [4.902, 10.349, 16.73], [3.052, 6.022, 13.152], [5.987, 2.634, 17.58], [7.197, 6.621, 15.589], [6.516, 0.638, 18.52], [5.397, 1.537, 14.605], [0.918, 3.572, 14.713], [9.817, 0.932, 12.345], [4.58, 0.096, 13.286], [4.262, 3.47, 14.717], [8.704, 7.564, 13.539], [1.859, 6.49, 16.406], [8.995, 5.382, 16.134], [1.662, 4.378, 12.492], [2.037, 7.728, 14.159], [7.303, 8.6, 20.033], [0.987, 0.359, 20.662], [9.04, 3.593, 14.809], [8.527, 0.798, 14.247], [2.671, 6.818, 20.041], [2.588, 9.686, 12.302], [6.291, 6.171, 18.57], [9.587, 8.823, 15.331], [9.561, 8.389, 18.738], [7.647, 1.823, 16.356], [8.789, 2.81, 12.07], [6.294, 7.257, 13.721], [9.507, 5.785, 18.542], [1.797, 0.809, 16.288]]}, "notes_on_the_results": {"known_limit": "Where our DFT code holds a lanthanide's 4f shell in the core, it uses pslibrary's PAW files with an added f projector. That projector was set by agreement with VASP, so a repeat in VASP isn't wholly independent. "}, "run_times": ["melt and quench of 2 cells with the learned potential PET-MAD, 64 runs (174 atoms): 3,238 to 5,021 s each on 4 vCPUs (AMD EPYC).", "r²SCAN relaxation in our DFT code, 128 runs (174 atoms): 156 to 1,093 s each on 16 vCPUs (AMD EPYC, Intel Xeon).", "HSE06 single point in our DFT code, 4 runs (174 atoms): 609 to 1,750 s each on 16 vCPUs (AMD EPYC, Intel Xeon)."]}